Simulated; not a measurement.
{"formula": "K2Mo2O5(C2O4)2·2H2O", "space_group": "P2_1/c", "property": "orbital make-up of the electronic states", "method": {"name": "r²SCAN+U+rVV10 (U = 2.7 eV on Mo), with Löwdin's projections of the states", "program": "our DFT code", "known_error": "In our tests on eleven compounds of Cr to Ni, VASP's U, which acts on other orbitals than our DFT code's, gave the d states 1 to 9 points more of the valence edge, in one made the lowest empty state another band's, and moved the d states' centre up by up to 0.4 eV and the anion's p down by up to 0.6 in the five where those were compared, while another choice of orbitals often changes a share by 10 to 60% of itself."}, "notes": ["Our DFT code projects the states on free atoms' orbitals, made orthogonal by Löwdin's method, and our own script averages over energy, so counts and shares are approximate.", "A shell's centre is the mean energy of the middle 80% of its filled states, over all its element's atoms, and its marks are the means around their 10% and 90% points. Its count includes its share of the bonds, so a formally empty shell has one too.", "Energies are from the valence-band top, and states are counted down to −12 eV, or −17 for K 3p. A shell may have gaps between its marks, so its centre is a mean and needn't be a level. Weight in a distant band can pull a mark far out, and the centre too.", "The U lowers the filled states of the shell that it acts on and raises the empty ones, so these figures depend on its size.", "The shares of the highest filled and the lowest empty state are means over any states that are degenerate with them. Those within 0.3 eV can differ, since a flatter band nearby can outweigh that state.", "The rest of the states lies in shells that aren't named, such as most elements' outer s, or in no orbital, as between the atoms. Most metals' empty p shells aren't projected on, so their neighbours' counts and shares take in part of that weight.", "The remaining notes are on the crystal's structure and ground state.", "In our tests on oxides, the gap in r²SCAN with a U missed measured ones by 0.5 eV on average, and was about as often too wide as too narrow."], "caution": "Some of these results are doubtful; see the notes after them.", "values": {"filled_shells": {"K 3p": {"electrons_per_atom": 6.0, "centre_eV": -10.62, "lower_mark_eV": -10.7, "upper_mark_eV": -10.5}, "Mo 4d": {"electrons_per_atom": 3.4, "centre_eV": -3.91, "lower_mark_eV": -6.3, "upper_mark_eV": -2.6}, "H 1s": {"electrons_per_atom": 0.4, "centre_eV": -7.09, "lower_mark_eV": -8.2, "upper_mark_eV": -3.9}, "C 2p": {"electrons_per_atom": 1.9, "centre_eV": -6.14, "lower_mark_eV": -10.5, "upper_mark_eV": -2.5}, "O 2p": {"electrons_per_atom": 4.7, "centre_eV": -2.92, "lower_mark_eV": -6.8, "upper_mark_eV": -0.6}}, "shares_within_0.3_eV_of_the_valence_band_top_percent": {"O 2p": 84, "C 2p": 7, "H 1s": 1, "the rest": 8}, "shares_within_0.3_eV_of_the_conduction_band_bottom_percent": {"Mo 4d": 62, "O 2p": 31, "C 2p": 2, "the rest": 4}, "shares_of_the_highest_filled_state_percent": {"O 2p": 84, "C 2p": 8, "the rest": 7}, "shares_of_the_lowest_empty_state_percent": {"Mo 4d": 64, "O 2p": 30, "C 2p": 2, "the rest": 4}}, "structure": {"cell": {"a": 7.388, "b": 14.159, "c": 6.459, "beta": 93.45}, "sites": [["K", "4e", 0.1889, 0.1365, 0.3526], ["Mo", "4e", 0.1029, 0.6083, 0.6274], ["H", "4e", 0.2606, 0.68, 0.2641], ["H", "4e", 0.2799, 0.5664, 0.2543], ["C", "4e", 0.4694, 0.6779, 0.7653], ["C", "4e", 0.4927, 0.5694, 0.754], ["O", "2a", 0, 0, 0], ["O", "4e", 0.0401, 0.198, 0.9515], ["O", "4e", 0.0621, 0.5878, 0.8794], ["O", "4e", 0.213, 0.6199, 0.3129], ["O", "4e", 0.3096, 0.7061, 0.6948], ["O", "4e", 0.3547, 0.5263, 0.6722], ["O", "4e", 0.3641, 0.0341, 0.6758], ["O", "4e", 0.4108, 0.2298, 0.6647]], "relaxed_in": "r²SCAN+U+rVV10 (U = 2.7 eV on Mo)", "starting_structure": "a measured one from the Crystallography Open Database"}, "ground_state": {"method": "r²SCAN+U+rVV10", "program": "our DFT code", "energy_above_hull_meV_per_atom": 94, "magnetic_order": "none"}, "notes_on_the_results": {"notes": ["What a shell has below the lowest energy that is counted, as in the 2s bands of N, O and F, is left out, so its count can be short. That limit may run through a band here, so the marks and centres of C 2p may depend on it.", "The highest energy at which K 3p holds most of the states is −10.57 eV, and the next band begins 0.10 eV above that."]}, "run_times": {"this_property": ["Our DFT code, r²SCAN+U+rVV10 single point with density of states (54 atoms, 48 k-points, 288-point k-mesh for the density of states): 4.5 min on 16 vCPUs (AMD EPYC)."]}}